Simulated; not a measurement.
{"formula": "Pt5Cu3", "space_group": "P1", "property": "optical response and colour of a metal", "method": {"name": "r²SCAN", "program": "dft", "known_error": "In our tests on 21 metals, its reflectance near 633 nm missed the measured one by 4 percentage points in the median, but by 19 to 28 in copper, TiN and AuAl₂, and in an earlier test by 38 in VN."}, "notes": ["The spectrum is that of independent particles, without local fields or spin–orbit coupling. The free electrons' damping isn't calculated, but taken as 0.1 eV. The transitions between bands are smeared by 0.1 eV, and their lifetimes, which would smooth peaks and dips, are left out.", "A reflectance is a flat surface's at normal incidence, and the colour is that of its mirror reflection in daylight. They and ε are means over polarisations. The film is free-standing and has that mean ε, and the sunlight is AM1.5G. The sphere is far smaller than the wavelength, and a value for a range is a mean over photon energy.", "r²SCAN puts the filled d bands of Cu too high, so any transitions from them begin too low, in a true metal by some tenths of an eV.", "The lowest plasmon is taken as the first energy at which ε₁ rises through zero with an ε₂ under 2, or under 5 if that zero is sharp."], "caution": "The crystal's structure or ground state is in some doubt; see the notes after the results.", "values": {"unscreened_plasma_energy_of_free_electrons_eV": 3.52, "least_unscreened_plasma_energy_over_polarisations_eV": 2.95, "polarisation_of_plasmon_and_onset": "in the direction in which the crystal conducts best", "lowest_plasmon_eV": null, "interband_onset_eV": null, "reflectance_percent": {"450 nm": 64, "550 nm": 69, "633 nm": 72, "650 nm": 72}, "permittivity_at_633_nm": {"ε1": -17, "ε2": 24}, "interband_ε2": {"0.5 eV": 129, "0.75 eV": 95, "1 eV": 77, "1.25 eV": 57, "1.5 eV": 40, "2 eV": 23, "3 eV": 12, "5 eV": 5.1}, "plasmonic_quality_−ε1/ε2_at_633_nm": 0.73, "colour_CIELAB": {"L*": 87, "a*": 1, "b*": 4, "C*": 4}, "sunlight_absorbed_by_an_opaque_piece_percent": 28, "daylight_through_a_10_nm_film_percent": 19, "width_of_hyperbolic_range_eV": 0.0, "absorption_of_a_small_sphere_in_water_um2_per_um3": {"400 to 700 nm": 14, "700 to 1350 nm": 2.6}, "mean_interband_ε2_from_800_to_2500_nm": 76}, "structure": {"cell": {"a": 4.691, "b": 4.687, "c": 5.412, "alpha": 73.32, "beta": 89.89, "gamma": 80.47}, "sites": [["Pt", "1a", 0, 0, 0], ["Pt", "1a", 0.0026, 0.9962, 0.5054], ["Pt", "1a", 0.2594, 0.5004, 0.8655], ["Pt", "1a", 0.5022, 0.9974, 0.26], ["Pt", "1a", 0.7517, 0.5014, 0.1319], ["Cu", "1a", 0.2559, 0.4949, 0.3806], ["Cu", "1a", 0.5024, 0.0013, 0.7504], ["Cu", "1a", 0.7506, 0.4981, 0.6284]], "relaxed_in": "r²SCAN", "starting_structure": "a calculated one from the Alexandria database"}, "ground_state": {"method": "r²SCAN", "program": "dft", "energy_above_hull_meV_per_atom": 38, "magnetic_order": "none"}, "notes_on_the_results": {"notes": ["The free electrons' plasma energy is 3.52 eV (3.9 at 45° from a, 3.7 at 46° from c and 3.0 at 34° from b). The plasmon is given for light polarised in the direction in which the crystal conducts best. That polarisation's ε₁ first rises through zero at 5.85 eV, but with an ε₂ of 4.3 that is too damped to count as a plasmon. With such a loss a zero counts only if its width is under a fifth of its energy, and this one's width is 2.86 eV. That polarisation has no plasmon up to 24 eV.", "Up to 8 eV, the mean ε₂ of the transitions between bands has a local peak of 5.1 at 6.7 eV. For light polarised in the direction in which the crystal conducts best, the ε₂ of the transitions between bands is already over 1 at 0.3 eV, the lowest energy that is looked at, so no onset is given.", "At 633 nm, depending on the polarisation, the reflectance runs from 71 to 74%, a contrast of 3 points.", "The absorption of a small sphere of it in water has no strong, clear peak between 0.5 and 5 eV, but rises to 95 μm² per μm³ by 5 eV. The sphere's plasmon needs ε₁ near −3.5 and a small ε₂.", "From 6.75 eV to 7.40 eV, ε₁ is negative for one polarisation and positive for another, and that is the widest of several such stretches. But to count as hyperbolic it has to be larger in size than ε₂ in both, and no such range is 0.05 eV wide. Within that stretch it comes nearest at 7.00 eV, where ε is −0.10 + 4.7i at 43° from a and 0.23 + 4.6i at 47° from c.", "The remaining notes are on the crystal's structure and ground state.", "Another structure of this formula, one from Alexandria in space group R-3m, lies 36 meV per atom below the crystal."]}, "run_times": {"this_property": ["r²SCAN single point with independent-particle optics (8 atoms, 540 k-points, 136 bands, k·p interpolation between the k-points): 2.1 min on 16 vCPUs (Intel Xeon)."]}}